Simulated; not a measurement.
{"formula": "ZrSiO4", "space_group": "I4_1/amd", "property": "a dopant's or impurity's charge states, levels and formation energy", "of": {"defect": "Ce on Si's site"}, "series": ["Guests on Si's site in ZrSiO4 (I4_1/amd)", "Ce on Si's site in different crystals"], "results": {"r²SCAN": {"method": {"name": "r²SCAN supercell at one k-point, searched from several starting structures in PBEsol, corrected for its size, and set against HSE06's band edges, with the energies of the states that are stable or nearly so from a larger supercell of 252 atoms", "program": "VASP 6.6.1 for the supercells and the alignment of the band edges, and our DFT code for the host's permittivities, gap in HSE06 and competing phases, with our own scripts for the search, the relaxations and the size correction", "known_error": "Levels of a 4f shell weren't checked against measurement. In r²SCAN, Eu's lay 1.1 and 2.9 eV nearer the valence band, in two crystals, than an empirical model of spectra puts them. Localised holes have come out as much as 0.8 eV too deep, which for Zn in Ga₂O₃ was 108% of the measured depth. Formation energies were checked only for 8 interstitial 3d metals in Si, and were 0.43 eV (16%) from measured ones on average, and mostly too low.", "formation_energies": "They are VASP's, all shifted by under 0.01 eV, which is our DFT code's difference from it on single points at a charge of 0, each with its own elements. That is because VASP's PAW files here are lighter."}, "values": {"host_band_gap_in_HSE06_eV": 6.45, "stable_charges": [2, 1, 0, -1], "further_charges_may_be_stable": true, "transition_levels": [{"charges": "+2/+1", "above_valence_band_eV": null, "below_conduction_band_eV": null}, {"charges": "+1/0", "rests_on": "the carrier's orbital in the distorted cell without it, which avoids self-interaction", "above_valence_band_eV": 1.22, "below_conduction_band_eV": 5.23, "kind": "hole localised at the defect"}, {"charges": "0/-1", "above_valence_band_eV": 4.76, "below_conduction_band_eV": 1.69}], "formation_energy_with_fermi_level_at_valence_band_top_eV": {"+2": 2.17, "+1": 3.15, "0": 4.37, "-1": 9.13}, "formation_energy_with_fermi_level_in_mid_gap_eV": 4.37, "growth_for_these_energies": {"favours_the_defect": "most", "chemical_potentials_from_elements_at_0_K_eV": {"Ce": -8.97, "Si": -7.11}, "in_equilibrium_with": ["solid CeO₂ from the Materials Project", "solid ZrO₂ from the Materials Project"]}, "unpaired_electrons": {"+2": 0, "+1": 1, "0": 0, "-1": 1}, "capture_of_a_carrier": {"charge_before": -1, "captures": "hole", "zero_phonon_line_eV": 4.76, "relaxation_energy_eV": 0.94, "mean_phonon_energy_meV": 76, "huang_rhys_factor": 12.4, "classical_barrier_to_nonradiative_capture_eV": 3.88, "emission_peak_if_radiative_eV": 3.82, "emission_width_at_300_K_eV": 0.66}}, "bader_charges": {"method": "Bader's partition of r²SCAN's density in our DFT code, on VASP's structures and spins, in units of e. They are usually much smaller than formal charges.", "by_the_cell's_charge": {"+2": {"guest": 2.32, "atom_that_it_replaces": 3.32, "nearest_neighbours": [{"element": "O", "count": 4, "mean_charge": -1.06, "in_the_perfect_crystal": -1.52}]}, "0": {"guest": 2.31, "atom_that_it_replaces": 3.32, "nearest_neighbours": [{"element": "O", "count": 4, "mean_charge": -1.2, "in_the_perfect_crystal": -1.52}]}, "−1": {"guest": 2.05, "atom_that_it_replaces": 3.32, "nearest_neighbours": [{"element": "O", "count": 4, "mean_charge": -1.26, "in_the_perfect_crystal": -1.52}]}}}, "second_code": {"method": "Our DFT code repeated the stable states in r²SCAN as single points on VASP's structures and spins, with its own PAW files and its own energies of the elements. It then searched each for a lower electronic state, with the spin free and the atoms held. The structures, the band edges, any change in a larger supercell and any hydrogen-like estimate are taken from the first calculation, so those aren't checked. For a localised carrier only the closed shell at its structure was repeated, since its energy is taken from that.", "levels_above_valence_band": {"(+1/0)": {"VASP_eV": 1.22, "dft_eV": 1.23, "difference_as_percent_of_the_gap": 0.1}, "(0/−1)": {"VASP_eV": 4.76, "dft_eV": 4.75, "difference_as_percent_of_the_gap": -0.3}}, "formation_energy_from_the_elements_in_mid_gap": {"VASP_eV": 2.5, "dft_eV": 2.5, "difference_as_percent": 0.0}, "search_by_charge": {"+2": "It found no state more than 0.05 eV lower.", "0": "It found no state more than 0.05 eV lower.", "−1": "It found no state more than 0.05 eV lower."}}, "g0w0": {"method": "Our DFT code ran G₀W₀ from r²SCAN, without spin–orbit coupling, on the host's own cell, with a k-mesh of 3×3×3, and on the defect's closed shells, with the supercell's 96 sites and one k-point. A closed shell's quasiparticle gives the level with the atoms held, and our own code corrects that for the cell's size, taking its charge as a point. VASP's energy of the relaxation that follows is added where an electron leaves, and subtracted where one arrives. A level that takes several electrons at once is the mean of its steps. These levels weren't converged in the cell's size or checked against measurements, and a d or f level can depend strongly on the functional from which G₀W₀ starts.", "host's_gap_eV": 7.19, "levels": {"(0/−1)": {"r²SCAN's_level_as_percent_of_HSE06's_gap": 74, "G₀W₀'s_level_above_its_valence_band_eV": 5.11, "as_percent_of_its_gap": 71, "steps": [{"from_charge": 0, "to_charge": -1, "G₀W₀'s_level_with_the_atoms_held_eV": 5.96, "r²SCAN's_relaxation_energy_eV": 0.82, "change_in_a_larger_supercell_eV": -0.03}]}}}}, "HSE06": {"method": {"name": "HSE06 supercell at one k-point, with the atoms relaxed from where r²SCAN left them after a search in PBEsol, and also from where the other hybrid did, and corrected for its size, with r²SCAN's changes of energy in a larger supercell of 252 atoms", "program": "Our DFT code, after the semilocal runs in VASP 6.6.1, with our own scripts for the search, the relaxations and the size correction", "known_error": "Levels of a 4f shell weren't checked against measurement. In r²SCAN, Eu's lay 1.1 and 2.9 eV nearer the valence band, in two crystals, than an empirical model of spectra puts them. It usually binds a localised hole less deeply than the study in r²SCAN does."}, "values": {"host_band_gap_eV": 6.46, "stable_charges": [2, 0, -1, -2, -3], "transition_levels": [{"charges": "+2/0", "above_valence_band_eV": 1.18, "below_conduction_band_eV": 5.28}, {"charges": "0/-1", "above_valence_band_eV": 4.57, "below_conduction_band_eV": 1.89}, {"charges": "-1/-2", "above_valence_band_eV": 6.33, "below_conduction_band_eV": 0.12}, {"charges": "-2/-3", "above_valence_band_eV": 6.44, "below_conduction_band_eV": 0.02}], "capture_of_a_carrier": {"charge_before": -1, "captures": "hole", "zero_phonon_line_eV": 4.57, "relaxation_energy_eV": 1.16, "mean_phonon_energy_meV": 79, "huang_rhys_factor": 14.7, "classical_barrier_to_nonradiative_capture_eV": 2.51, "emission_peak_if_radiative_eV": 3.41, "emission_width_at_300_K_eV": 0.75}, "further_charges_may_be_stable": true}}, "DD-RSH-CAM": {"method": {"name": "DD-RSH-CAM supercell at one k-point, with the atoms relaxed from where r²SCAN left them after a search in PBEsol, and also from where the other hybrid did, and corrected for its size, with r²SCAN's changes of energy in a larger supercell of 252 atoms", "program": "Our DFT code, after the semilocal runs in VASP 6.6.1, with our own scripts for the search, the relaxations and the size correction", "known_error": "Levels of a 4f shell weren't checked against measurement. In r²SCAN, Eu's lay 1.1 and 2.9 eV nearer the valence band, in two crystals, than an empirical model of spectra puts them. Localised holes have come out over 1 eV too deep, which for Li in MgO is over 150% of the measured depth."}, "values": {"host_band_gap_eV": 8.0, "stable_charges": [2, 1, 0, -1, -2, -3], "further_charges_may_be_stable": true, "transition_levels": [{"charges": "+2/+1", "above_valence_band_eV": 2.22, "below_conduction_band_eV": 5.78}, {"charges": "+1/0", "above_valence_band_eV": 2.22, "below_conduction_band_eV": 5.78}, {"charges": "0/-1", "above_valence_band_eV": 5.52, "below_conduction_band_eV": 2.48}, {"charges": "-1/-2", "above_valence_band_eV": 7.29, "below_conduction_band_eV": 0.71}, {"charges": "-2/-3", "above_valence_band_eV": 7.4, "below_conduction_band_eV": 0.6}], "capture_of_a_carrier": {"charge_before": -1, "captures": "hole", "zero_phonon_line_eV": 5.52, "relaxation_energy_eV": 1.39, "mean_phonon_energy_meV": 83, "huang_rhys_factor": 16.7, "classical_barrier_to_nonradiative_capture_eV": 3.09, "emission_peak_if_radiative_eV": 4.14, "emission_width_at_300_K_eV": 0.83}}}}, "formation_energy_from_the_elements_in_mid_gap": {"about": "The guest comes from its element at 0 K, and any atom that it replaces returns to its own, so no compound limits their chemical potentials. The Fermi level is in the middle of HSE06's gap, and each method has its own lowest charge there. The elements have r²SCAN's structures and magnetic orders in each method, but for weak moments and moves worth under 0.05 eV, and any change that r²SCAN found in a larger supercell is added in each. Unless it's noted otherwise, the r²SCAN and rev-vdW-DF2 values are VASP's, shifted by our DFT code's difference from it on single points in r²SCAN. The HSE06 value comes from the same code and supercells as its levels, with no dispersion forces. The rev-vdW-DF2 value comes from single points in VASP on r²SCAN's structures and spins, at each charge within 0.5 eV of the lowest in r²SCAN. HSE06's and rev-vdW-DF2's formation energies haven't been checked against measurements. HSE06's value rests on elemental Ce, and a hybrid is poorly suited to a metal with partly filled d bands.", "r²SCAN": {"program": "VASP, shifted towards our DFT code", "charge": 0, "energy_eV": 2.5}, "HSE06": {"program": "our DFT code", "charge": 0, "energy_eV": 2.01, "by_charge_with_fermi_level_at_valence_band_top_eV": {"+2": -0.35, "0": 2.01, "−1": 6.58, "−2": 12.91, "−3": 19.35}}, "rev-vdW-DF2": {"program": "VASP, shifted towards our DFT code", "charge": 0, "energy_eV": 2.5}, "agreement": {"on_the_sign": "they agree", "spread_eV": 0.49, "spread_as_percent_of_the_mean_size": 21}}, "explaining_quantities": {"about": "These are for the first supercell, and the charges that came out stable, except those whose energy is only an estimate. Each functional relaxes from the last one's structure, and stops once it's predicted to gain under 8 meV more (16 in r²SCAN, after its first step), so distances may be a few hundredths of an Å off its own minimum, or still the last one's. One k-point can split bonds that should be equal, by as much as 6% for a soft centre in a narrow gap, and so a splitting of that size doesn't show a real distortion. A guest's move off its site may be false too. Orbitals are Kohn–Sham ones at the supercell's one k-point, which misses the band edges, and count from that functional's own valence-band top with no correction for the cell's charge, so they aren't transition levels. The nearest atoms needn't all be bonded.", "host_band_edges_on_r²SCAN's_structure_with_the_mean_potentials_aligned": {"r²SCAN": {"valence_band_top_eV": 0.0, "conduction_band_bottom_eV": 5.23}, "HSE06": {"valence_band_top_eV": -0.82, "conduction_band_bottom_eV": 5.63}}, "host_static_permittivity_in_r²SCAN_principal_values": [11.9, 12.6, 12.6], "r²SCAN": {"moments_and_shares": "within VASP's atomic spheres", "nearest_atoms_of_the_replaced_atom_Å": {"O": [1.62, 1.62, 1.62, 1.62]}, "by_charge": {"+2": {"nearest_atoms_Å": {"O": [2.0, 2.01, 2.09, 2.37]}, "guest_off_its_site_Å": 0.64, "largest_move_of_a_host_atom_Å": 1.24, "the_cell's_moment_μB": 0, "highest_filled_orbital": {"eV": 0.0, "percent_on_the_guest": 1}, "lowest_empty_orbital": {"eV": 2.11, "percent_on_the_guest": 97}}, "+1": {"nearest_atoms_Å": {"O": [1.92, 1.92, 2.13, 2.13]}, "guest_off_its_site_Å": 0.67, "largest_move_of_a_host_atom_Å": 0.58, "percent_of_the_trapped_carrier_on_the_guest": 41}, "0": {"nearest_atoms_Å": {"O": [2.17, 2.18]}, "guest_off_its_site_Å": 0.73, "largest_move_of_a_host_atom_Å": 0.64, "the_cell's_moment_μB": 0, "highest_filled_orbital": {"eV": 0.47, "percent_on_the_guest": 31}, "lowest_empty_orbital": {"eV": 3.31, "percent_on_the_guest": 98}}, "-1": {"nearest_atoms_Å": {"O": [2.09, 2.09, 2.25, 2.25]}, "guest_off_its_site_Å": 0.8, "largest_move_of_a_host_atom_Å": 0.77, "the_cell's_moment_μB": 1, "moment_on_the_guest_μB": 0.87, "highest_filled_orbital": {"eV": 4.56, "percent_on_the_guest": 91}, "lowest_empty_orbital": {"eV": 5.15, "percent_on_the_guest": 9}}}}, "HSE06": {"moments_and_shares": "Hirshfeld's and Voronoi's, in our DFT code", "nearest_atoms_of_the_replaced_atom_Å": {"O": [1.62, 1.62, 1.62, 1.62]}, "by_charge": {"+2": {"nearest_atoms_Å": {"O": [2.06, 2.42]}, "guest_off_its_site_Å": 0.61, "largest_move_of_a_host_atom_Å": 1.28, "the_cell's_moment_μB": 0, "highest_filled_orbital": {"eV": 0.01, "percent_on_the_guest": 0}, "lowest_empty_orbital": {"eV": 4.13, "percent_on_the_guest": 86}}, "0": {"nearest_atoms_Å": {"O": [1.96, 1.96, 2.16, 2.16]}, "guest_off_its_site_Å": 0.68, "largest_move_of_a_host_atom_Å": 0.61, "the_cell's_moment_μB": 0, "highest_filled_orbital": {"eV": 0.48, "percent_on_the_guest": 22}, "lowest_empty_orbital": {"eV": 5.52, "percent_on_the_guest": 89}}, "-1": {"nearest_atoms_Å": {"O": [2.09, 2.1, 2.24, 2.25]}, "guest_off_its_site_Å": 0.77, "largest_move_of_a_host_atom_Å": 0.75, "the_cell's_moment_μB": 1, "moment_on_the_guest_μB": 0.97, "highest_filled_orbital": {"eV": 4.01, "percent_on_the_guest": 94}, "lowest_empty_orbital": {"eV": 6.39, "percent_on_the_guest": 2}}, "-2": {"nearest_atoms_Å": {"O": [2.12, 2.15, 2.29, 2.31]}, "guest_off_its_site_Å": 0.86, "largest_move_of_a_host_atom_Å": 0.99, "the_cell's_moment_μB": 2, "moment_on_the_guest_μB": 1.12, "highest_filled_orbital": {"eV": 5.13, "percent_on_the_guest": 14}, "lowest_empty_orbital": {"eV": 6.39, "percent_on_the_guest": 2}}, "-3": {"nearest_atoms_Å": {"O": [2.13, 2.15, 2.36, 2.37, 2.61, 2.61]}, "guest_off_its_site_Å": 1.01, "largest_move_of_a_host_atom_Å": 0.92, "the_cell's_moment_μB": 3, "moment_on_the_guest_μB": 1.19, "highest_filled_orbital": {"eV": 5.35, "percent_on_the_guest": 5}, "lowest_empty_orbital": {"eV": 6.44, "percent_on_the_guest": 1}}}}, "DD-RSH-CAM": {"moments_and_shares": "Hirshfeld's and Voronoi's, in our DFT code", "nearest_atoms_of_the_replaced_atom_Å": {"O": [1.62, 1.62, 1.62, 1.62]}, "by_charge": {"+2": {"nearest_atoms_Å": {"O": [2.06, 2.45]}, "guest_off_its_site_Å": 0.58, "largest_move_of_a_host_atom_Å": 1.29, "the_cell's_moment_μB": 0, "highest_filled_orbital": {"eV": 0.01, "percent_on_the_guest": 0}, "lowest_empty_orbital": {"eV": 6.39, "percent_on_the_guest": 44}}, "+1": {"nearest_atoms_Å": {"O": [1.99, 2.01, 2.08, 2.11]}, "guest_off_its_site_Å": 0.52, "largest_move_of_a_host_atom_Å": 0.86, "the_cell's_moment_μB": 1, "moment_on_the_guest_μB": 0.03, "highest_filled_orbital": {"eV": 0.03, "percent_on_the_guest": 5}, "lowest_empty_orbital": {"eV": 4.62, "percent_on_the_guest": 7}}, "0": {"nearest_atoms_Å": {"O": [1.99, 2.1, 2.11]}, "guest_off_its_site_Å": 0.54, "largest_move_of_a_host_atom_Å": 0.6, "the_cell's_moment_μB": 0, "highest_filled_orbital": {"eV": 0.5, "percent_on_the_guest": 15}, "lowest_empty_orbital": {"eV": 7.89, "percent_on_the_guest": 23}}, "-1": {"nearest_atoms_Å": {"O": [2.11, 2.12, 2.24, 2.24]}, "guest_off_its_site_Å": 0.72, "largest_move_of_a_host_atom_Å": 0.76, "the_cell's_moment_μB": 1, "moment_on_the_guest_μB": 0.99, "highest_filled_orbital": {"eV": 2.81, "percent_on_the_guest": 94}, "lowest_empty_orbital": {"eV": 7.93, "percent_on_the_guest": 2}}, "-2": {"nearest_atoms_Å": {"O": [2.11, 2.15, 2.28, 2.32]}, "guest_off_its_site_Å": 0.84, "largest_move_of_a_host_atom_Å": 0.97, "the_cell's_moment_μB": 2, "moment_on_the_guest_μB": 1.11, "highest_filled_orbital": {"eV": 5.46, "percent_on_the_guest": 8}, "lowest_empty_orbital": {"eV": 7.91, "percent_on_the_guest": 1}}, "-3": {"nearest_atoms_Å": {"O": [2.12, 2.16, 2.35, 2.35, 2.61, 2.62]}, "guest_off_its_site_Å": 0.94, "largest_move_of_a_host_atom_Å": 0.92, "the_cell's_moment_μB": 3, "moment_on_the_guest_μB": 1.13, "highest_filled_orbital": {"eV": 5.69, "percent_on_the_guest": 2}, "lowest_empty_orbital": {"eV": 7.97, "percent_on_the_guest": 1}}, "-4": {"is_settled": false, "nearest_atoms_Å": {"O": [2.13, 2.14, 2.42, 2.42, 2.59, 2.6]}, "guest_off_its_site_Å": 1.05, "largest_move_of_a_host_atom_Å": 0.77, "the_cell's_moment_μB": 4, "moment_on_the_guest_μB": 1.21, "highest_filled_orbital": {"eV": 5.76, "percent_on_the_guest": 5}, "lowest_empty_orbital": {"eV": 7.95, "percent_on_the_guest": 1}}}}}, "structure": {"host": {"relaxed_in": "r²SCAN", "relaxed_by": "our DFT code", "origin_choice": 2, "cell": {"a": 6.623, "c": 5.988}, "sites": [["Zr", "4a", 0, 0.75, 0.125], ["Si", "4b", 0, 0.25, 0.375], ["O", "16h", 0, 0.066, 0.1958]], "starting_structure": "a measured one from the Crystallography Open Database"}, "defect_in_r²SCAN": {"supercell_vectors_Å": [[6.623, -6.623, 5.988], [6.623, 6.623, 5.988], [-6.623, -6.623, 5.988]], "the_16_nearest_atoms_from_the_guest_by_charge_Å": {"+2": [["O", 1.26, -0.74, 1.37], ["O", -1.3, -0.7, 1.36], ["O", -0.03, -1.74, -1.16], ["O", 0.03, 1.08, -2.11], ["O", 1.15, 2.59, 0.5], ["O", -1.21, 2.58, 0.5], ["O", -0.02, 1.42, 2.62], ["O", 3.05, 0.58, -0.34], ["Si", -0.03, 2.69, 1.64], ["O", -3.14, 0.58, -0.34], ["Zr", -0.03, -0.87, -3.12], ["Zr", -0.02, -0.7, 3.17], ["O", 2.05, -0.7, -2.51], ["O", -2.09, -0.68, -2.5], ["Zr", -0.03, 3.09, -1.3], ["Si", 3.24, -0.66, -1.4]], "+1": [["O", -0.89, 0.93, -1.42], ["O", 0.93, -0.88, 1.43], ["O", -0.48, -1.65, -1.25], ["O", -1.65, -0.47, 1.26], ["O", 0.69, 2.66, 0.36], ["O", 2.66, 0.7, -0.36], ["O", 1.55, -0.41, -2.49], ["O", -0.42, 1.56, 2.5], ["Zr", -0.54, -0.52, -3.11], ["Zr", -0.52, -0.53, 3.12], ["Si", 2.83, -0.49, -1.49], ["Si", -0.49, 2.83, 1.49], ["O", 2.86, -1.7, -0.41], ["O", -1.7, 2.87, 0.42], ["Zr", 3.03, -0.5, 1.6], ["Zr", -0.51, 3.03, -1.6]], "0": [["O", 0.9, -0.96, 1.48], ["O", -0.98, 0.92, -1.46], ["O", -0.52, -1.69, -1.26], ["O", -1.7, -0.49, 1.26], ["O", 2.62, 0.65, -0.35], ["O", 0.64, 2.62, 0.36], ["O", 1.51, -0.44, -2.49], ["O", -0.45, 1.53, 2.51], ["Zr", -0.6, -0.51, -3.08], ["Zr", -0.52, -0.58, 3.09], ["Si", 2.79, -0.53, -1.48], ["Si", -0.55, 2.8, 1.49], ["O", 2.81, -1.75, -0.42], ["O", -1.77, 2.83, 0.44], ["Zr", 2.92, -0.56, 1.65], ["Zr", -0.58, 2.93, -1.64]], "-1": [["O", -1.12, 0.89, -1.53], ["O", 0.86, -1.12, 1.55], ["O", -0.58, -1.75, -1.28], ["O", -1.78, -0.55, 1.27], ["O", 2.6, 0.61, -0.36], ["O", 0.58, 2.61, 0.35], ["O", 1.47, -0.48, -2.5], ["O", -0.51, 1.49, 2.49], ["Si", 2.74, -0.58, -1.48], ["Zr", -0.56, -0.65, 3.06], ["Si", -0.61, 2.76, 1.47], ["Zr", -0.68, -0.54, -3.07], ["O", 2.74, -1.81, -0.44], ["Zr", 2.82, -0.63, 1.67], ["Zr", -0.65, 2.84, -1.67], ["O", -1.84, 2.78, 0.44]]}}}, "notes": {"on all the methods": ["Charges from +2 to −4 were calculated, in a supercell of 96 atoms whose images lie 11.1 Å apart. There, at one mean-value k-point, away from Γ, VASP relaxed 72 defect structures with PBEsol, and then, with r²SCAN, the best at each charge that the defect held. A relaxation stops, often at its first step in the second functional, once it is predicted to gain under 4 meV more in the first or 8 meV in the second (16 after its first step), and that gain is counted. One that runs out of steps may have up to 50 meV left. The size correction (after Kumagai and Oba) uses a static permittivity of 11.9 to 12.6 by axis. Of the structures in PBEsol, 40 began from random distortions, at charges of +2, +1, 0, −1, −2 and −3. Where PBEsol left other forms near the best there, the lowest few were relaxed in r²SCAN too. Last, two in PBEsol began from the best structure of a nearby charge. That stage found no clearly lower state that is counted. Afterwards the best structure was relaxed again in r²SCAN with another net moment: 2 μB at −4 and 4 μB at −4. Such starting structures were picked by the spins that a hybrid or a second code had found in a first pass, by close d orbitals, or by the next charge's new spin. That gave a lower state, in the first supercell by 0.58 eV at −4 (from 0 to 4 μB). With 2 μB at −4 it came to no usable end.", "An electron that might trap itself beside it wasn't sought.", "This Ce has no valence electron left to give once the defect's charge is 0, so at +2 the further holes are on the host's atoms.", "Only the nearest neighbours are listed, so longer bonds may be left out.", "Every value leaves out spin–orbit coupling, which in r²SCAN hardly changes the host's gap.", "The host was relaxed with its symmetry kept. On a coarser k-mesh that both codes took, VASP's gap with the supercell's PAW files differs from our DFT code's in HSE06 by +0.007 eV (+0.1%), and in DD-RSH-CAM by +0.024 eV (+0.3%).", "DD-RSH-CAM's share of exact exchange comes from the electronic permittivity in r²SCAN, and wasn't made self-consistent. Fitted to the screening in the random-phase approximation on r²SCAN's bands, its inverse range is 1.47 Å⁻¹.", "The search can still miss a lower structure. In 91 settled defects of a random sample, twelve further random starting structures at each charge that they held lowered the least energy at some Fermi level by over 0.1 eV in 11, in r²SCAN's first supercell. The median of those falls was 0.4 eV (17% of the gap), and the largest 1.9 eV. Counting unstable charges too, 27 of 424 states fell by over 0.1 eV. This record's values include no such further random structures.", "To scale any error here, 0.1 eV is 1.6% of this crystal's gap in HSE06. The tests and other runs of ours that the methods' notes cite mostly used earlier builds of the programs."], "on r²SCAN": ["Aligned by the mean electrostatic potential, HSE06's valence-band top lies 0.82 eV below r²SCAN's, and its conduction-band bottom 0.40 eV above r²SCAN's, whose gap is 5.23 eV with the supercell's settings. Unless it is said below, a deep level stays put while those edges move, so its depth changes by that edge's shift.", "With r²SCAN, VASP also relaxed the states that are stable or nearly so in a larger supercell, of 252 atoms whose images lie 14.5 Å apart, and corrected them likewise. That changed their energies by +0.04 eV at +2, +0.02 eV at +1, +0.02 eV at +1 with the hole trapped, 0.00 eV at 0, −0.03 eV at −1 and +0.03 eV at −2. The results include those changes, while the structures and the relaxation that follows a capture are the first cell's. Any other charge takes the change of the nearest one that was repeated without a trapped carrier. Counting from the valence-band top, the first cell alone gave (+2/+1) unsettled at 1.00 eV; (+1/0) at 1.24 eV; (0/−1) at 4.79 eV.", "The level (+2/+1) isn't settled, since if the localised hole comes out too deep, it comes out too near the valence band. The crossing (+2/0) doesn't depend on that, and lies 1.10 eV above the valence-band top. At the level (+1/0) the hole is localised on and around one Ce (one with 10 O neighbours). Its energy is taken from the orbital that it empties, in the distorted cell with that orbital filled, since r²SCAN would spread it out, and moves with the valence-band top from r²SCAN to HSE06.", "At a charge of −1, with one unpaired electron and 87% of the atoms' spin on one Ce, it has 4 O at 2.09 to 2.25 Å, where Si had 4 O at 1.62 Å, and lies 0.8 Å off the site, and 2 O atoms have moved 0.7 to 0.8 Å away from the defect's site. At a charge of +2, it has 4 O at 2.00 to 2.37 Å, where Si had 4 O at 1.62 Å, and lies 0.6 Å off the site, and one O atom has moved 1.2 Å away from the defect's site, and two O have formed a bond of 1.49 Å. At a charge of +1 the defect has the localised hole. 41% of its orbital is on one Ce, with 44% in all on two O nearby.", "At a charge of −1 the defect can capture a hole from the valence-band top, which frees 4.76 eV. The atoms then move, by 1.7 amu^½ Å in mass-weighted distance, and give 0.94 eV to phonons, so the emission peaks at 3.82 eV. Of that relaxation, 0.32 eV is the correction for the cell's size, mostly for the ions' polarisation beyond it. The motion and its forces are only those within the cell. By the forces that set off that motion, the phonons' mean energy is 76 meV, and so the Huang–Rhys factor is 12. That makes the band 0.63 eV wide at half its height in the cold, and 0.66 eV at 300 K. The two states' parabolas cross 3.9 eV up, which is the classical barrier to capture without light. Any error in HSE06's gap passes into these energies. Stiff modes rule the phonons' mean energy, so the Huang–Rhys factor is a lower bound. This isn't the light of a transition within Ce's own d or f shells, which wasn't calculated. The hole is taken from its band's edge, though by this method it first traps itself in this crystal, by 0.32 eV, which would lower the zero-phonon line by as much. In our tests of an earlier version of this method in GaN, emission peaks were 0.15 to 0.9 eV too low, or 4 to 26% of its gap.", "Where Ce has a partly filled d or f shell, its levels are less sure, since r²SCAN misplaces such a shell. At a charge of −4 a state with two unpaired electrons lay lowest in PBEsol, but had some of its charge in a band. So the one that was kept, with four unpaired electrons, may be an excited state, and that charge more stable than it seems. Spin–orbit coupling is left out, though it is strong in the f shell of Ce.", "These further numbers aren't settled. A state at a charge of −3 isn't counted, since a carrier is too loosely held for this method to be trusted on its energy. If it is counted, then by r²SCAN's own states, at +2, +1, 0, −1, −2, −3 and −4, without the trapped one, (−1/−3) lies 0.01 eV below the conduction-band bottom. A carrier in a wide orbital is counted from its band edge there, and moves with it from r²SCAN to HSE06. The energy of so spread an electron depends on the cell. At its one k-point, the perfect crystal's lowest empty level lies 0.03 eV above the conduction-band bottom.", "By this method a hole also traps itself in the perfect crystal, by 0.32 eV, so no more than the rest of its depth binds it to the defect.", "These numbers aren't settled, and are only for information. With the Fermi level at the valence-band top, the formation energy came out at 15.69 eV at a charge of −2 and 29.16 eV at −4. Counted from the valence-band top, the runs put the level (+2/+1) at 0.98 eV.", "O₂ is taken as no richer than at 1000 K and 1 bar, and all else is at 0 K.", "The supercell's shape and volume were held, and the strain around this Ce reaches its images, so the formation energies may be too high or too low.", "The charge +1 is stable by only 0.12 eV, which is within this method's error, so it may not be stable at all. HSE06 often makes so wide a gap too narrow, by a few tenths of an eV or, in the widest, by over 2 eV, so levels may lie further from one edge or both than is given, and one just inside the true gap may be missed. The edges' error also passes into the formation energies of charged states, and of those with a shallow or localised carrier.", "At a charge of +2, some of the holes are in a bond between the host's own O atoms. In r²SCAN the lowest such bond that we found in the perfect crystal, calculated likewise, has its own level (+2/0) 0.14 eV below the valence-band top.", "The chemical potentials rest on energies at 0 K in r²SCAN, by our DFT code, of the elements, the host and any competing phases, each relaxed within its symmetry and searched for lower magnetic states in small cells. Those phases were picked from lists of known and predicted crystals by earlier calculations and learned potentials' estimates, so one may have been missed. Unmeasured cells that seem to be only the host with a little of the guest weren't counted.", "The formation energy depends only on the difference between the two chemical potentials, and other pairs may give the same."], "on HSE06": ["Our DFT code then relaxed the perfect cell and 13 of the defect's structures in HSE06, on the same lattice. The perfect cell's atoms moved by up to 0.01 Å, which gained 0.01 eV, and the defect's structures were given the same moves beforehand. The valence-band top and the gap of 6.46 eV are HSE06's by our DFT code for the crystal's own cell, whose atoms were relaxed likewise, but on a k-mesh and with its symmetry kept. That widened the gap by 0.01 eV.", "At each structure's end our DFT code searched for a lower electronic state, with the net spin free. The atoms were held in that search, so it can miss a state that is lower only once they have moved. For the states that count it found none more than 0.03 eV lower.", "At a charge of +1 the defect was also relaxed from the structure and spin that it has in DD-RSH-CAM, which gave the state that counts, whose gain on relaxing is from there. At a charge of −3 the defect was also relaxed from the structure and spin that it has in DD-RSH-CAM, which gave no clearly lower state that it holds tightly.", "With r²SCAN, VASP also relaxed the states that are stable or nearly so in a larger supercell, of 252 atoms whose images lie 14.5 Å apart, and corrected them likewise. That changed their energies by +0.04 eV at +2, +0.02 eV at +1, 0.00 eV at 0, −0.03 eV at −1 and +0.03 eV at −2. HSE06 wasn't run in that cell, and its energies at those charges are given the same changes. Any other charge takes the change of the nearest one that was repeated without a trapped carrier. Where its own hole is spread and not trapped, that state takes the change of the one without it.", "As the Fermi level rises through the gap, the defect's charge goes from +2 to 0, then −1, then −2, then −3. (+2/0) lies 1.18 eV above the valence-band top and 5.28 eV below the conduction-band bottom. It takes more than one electron at once (negative U), and there the charge +1 lies 0.15 eV higher. (0/−1) lies 4.57 eV above the valence-band top and 1.89 eV below the conduction-band bottom. (−1/−2) lies 6.33 eV above the valence-band top and 0.12 eV below the conduction-band bottom. (−2/−3) lies 6.44 eV above the valence-band top and 0.02 eV below the conduction-band bottom.", "Counting from the valence-band top, the study from r²SCAN's energies, in HSE06's gap of 6.45 eV on r²SCAN's structure, has (+2/+1) unsettled at 0.98 eV; (+1/0) at 1.22 eV; (0/−1) at 4.76 eV. That study's energy at a charge of +1 isn't plain r²SCAN's, whose self-interaction tends to spread a carrier. The trapped hole's energy is taken from its orbital, as calculated in the same structure without that carrier.", "At a charge of 0, it has 4 O at 1.96 to 2.16 Å, where Si had 4 O at 1.62 Å, and lies 0.7 Å off the site. At a charge of −1, with one unpaired electron and 96% of the atoms' spin on one Ce, it has 4 O at 2.09 to 2.25 Å, where Si had 4 O at 1.62 Å, and lies 0.8 Å off the site, and 2 O atoms have moved 0.7 to 0.8 Å away from the defect's site. At a charge of −2, with two unpaired electrons and 87% of the atoms' spin on one Ce and one Zr, it has 4 O at 2.12 to 2.31 Å, where Si had 4 O at 1.62 Å, and lies 0.9 Å off the site, and one O atom has moved 1.0 Å away from the defect's site. At a charge of −3, with three unpaired electrons and 82% of the atoms' spin on one Ce and two Zr, it has 4 O at 2.13 to 2.37 Å, where Si had 4 O at 1.62 Å, and lies 1.0 Å off the site, and one O atom has moved 0.9 Å away from the defect's site.", "The defect's own relaxation in HSE06 gained 0.08 eV at +2, 0.06 eV at +1, 0.03 eV at 0, 0.04 eV at −1, 0.20 eV at −2, 0.35 eV at −3 and 0.21 eV at −4. With self-interaction taken out, the study in r²SCAN traps a hole 1.22 eV from the valence-band top, at a charge of +1. Methods can differ by half an eV or more on such a carrier, even on one structure.", "At a charge of −1 the defect can capture a hole from the valence-band top, which frees 4.57 eV. The atoms then move, by 1.9 amu^½ Å in mass-weighted distance, and give 1.16 eV to phonons, so the emission peaks at 3.41 eV. Of that relaxation, 0.34 eV is the correction for the cell's size, mostly for the ions' polarisation beyond it. The motion and its forces are only those within the cell. By the forces that set off that motion, the phonons' mean energy is 79 meV, and so the Huang–Rhys factor is 15. That makes the band 0.71 eV wide at half its height in the cold, and 0.75 eV at 300 K. The two states' parabolas cross 2.5 eV up, which is the classical barrier to capture without light. Any error in HSE06's gap passes into these energies. Stiff modes rule the phonons' mean energy, so the Huang–Rhys factor is a lower bound. This isn't the light of a transition within Ce's own d or f shells, which wasn't calculated. This hybrid's light, as it's calculated here, wasn't checked against measurement.", "Where Ce has a partly filled d or f shell, its levels are less sure, since its starting structures and spins come from semilocal functionals, and a hybrid too can misplace such a shell. Spin–orbit coupling is left out, though it is strong in the f shell of Ce. That near the conduction-band bottom, and at so high a charge, (−1/−2) and (−2/−3) may not lie in the gap at all, given the error of the correction for the cell's size.", "The charge −2 is stable by only 0.06 eV, which is within this method's error, so it may not be stable at all. In the study in r²SCAN, but for the move of the valence-band top to HSE06's, the last hole at a charge of +2 is bound hardly more deeply, if at all, than one that traps itself in the perfect crystal, which gains 0.32 eV with its self-interaction avoided. So it may belong or pass to the host, and that charge may not be stable. In the study in r²SCAN, the last electron at a charge of −2 is bound hardly more deeply, if at all, than one that traps itself in the perfect crystal, which gains 0.57 eV with its self-interaction avoided. So it may belong or pass to the host, and that charge may not be stable. The study in r²SCAN doesn't count a charge of −3, since a carrier is too loosely held there. By that study one electron traps itself in the perfect crystal, and gains 0.57 eV. So the last electron may belong or pass to the host, and that charge may not be stable. HSE06 often makes so wide a gap too narrow, by a few tenths of an eV or, in the widest, by over 2 eV, so levels may lie further from one edge or both than is given, and one just inside the true gap may be missed.", "The search didn't go past a charge of +2, at which two O are bonded to each other. Such a state can often take a further hole, so a higher charge may be stable.", "At a charge of +2, some of the holes are in a bond between the host's own O atoms. In HSE06 the lowest such bond that we found in the perfect crystal, calculated likewise, has its own level (+2/0) 0.01 eV below the valence-band top. To move two of the defect's holes into one far away would cost 2.38 eV at +2."], "on DD-RSH-CAM": ["Our DFT code then relaxed the perfect cell and 13 of the defect's structures in DD-RSH-CAM, on the same lattice. The perfect cell's atoms moved by up to 0.01 Å, which gained 0.12 eV, and the defect's structures were given the same moves beforehand. The valence-band top and the gap of 8.00 eV are DD-RSH-CAM's by our DFT code for the crystal's own cell, whose atoms were relaxed likewise, but on a k-mesh and with its symmetry kept. That narrowed the gap by 0.01 eV. DD-RSH-CAM's share of exact exchange falls from 100% at short range to 26% at long range, which is the inverse of the crystal's electronic permittivity, and is half way between at 0.3 Å. Where a band edge is made of d levels whose shell isn't full, DD-RSH-CAM's gap can be far too wide: by 1 to 3 eV in the monoxides from MnO to NiO (Liu et al., 2020, J. Phys.: Condens. Matter 32, 015502). In our tests it is 0.7 eV too wide in TiO₂, whose shell is empty, and in LiCoO₂, whose cobalt has no moment, it is 6.5 eV where HSE06 gives 4.2.", "A charge of −4 isn't counted, since its last carriers may belong to the host, and stay near the defect only in so small a cell. But it may be a real state of the defect.", "At each structure's end our DFT code searched for a lower electronic state, with the net spin free. The atoms were held in that search, so it can miss a state that is lower only once they have moved. For the states that count it found none more than 0.03 eV lower.", "At a charge of +1 the defect was also relaxed from the structure and spin that it has in HSE06, which gave no clearly lower state that it holds tightly. At a charge of −3 the defect was also relaxed from the structure and spin that it has in HSE06, which gave no clearly lower state that it holds tightly.", "With r²SCAN, VASP also relaxed the states that are stable or nearly so in a larger supercell, of 252 atoms whose images lie 14.5 Å apart, and corrected them likewise. That changed their energies by +0.04 eV at +2, +0.02 eV at +1, 0.00 eV at 0, −0.03 eV at −1 and +0.03 eV at −2. DD-RSH-CAM wasn't run in that cell, and its energies at those charges are given the same changes. Any other charge takes the change of the nearest one that was repeated without a trapped carrier. Where its own hole is spread and not trapped, that state takes the change of the one without it.", "As the Fermi level rises through the gap, the defect's charge seems to go from +2 to +1, then 0, then −1, then −2, then −3, then −4. (+2/+1) lies 2.22 eV above the valence-band top and 5.78 eV below the conduction-band bottom. (+1/0) lies 2.22 eV above the valence-band top and 5.78 eV below the conduction-band bottom. (0/−1) lies 5.52 eV above the valence-band top and 2.48 eV below the conduction-band bottom. (−1/−2) lies 7.29 eV above the valence-band top and 0.71 eV below the conduction-band bottom. (−2/−3) lies 7.40 eV above the valence-band top and 0.60 eV below the conduction-band bottom. (−3/−4) isn't settled, and came out 7.84 eV above the valence-band top and 0.16 eV below the conduction-band bottom.", "Counting from the valence-band top, the study from r²SCAN's energies, in HSE06's gap of 6.4 eV, has (+2/+1) unsettled at 0.98 eV; (+1/0) at 1.22 eV; (0/−1) at 4.76 eV. That puts (+1/0) 5.23 eV and (0/−1) 1.69 eV below HSE06's conduction-band bottom. That study's energy at a charge of +1 isn't plain r²SCAN's, whose self-interaction tends to spread a carrier. The trapped hole's energy is taken from its orbital, as calculated in the same structure without that carrier.", "At a charge of +1, with one unpaired electron and 85% of the atoms' spin on two O, it has 4 O at 1.99 to 2.11 Å, where Si had 4 O at 1.62 Å, and lies 0.5 Å off the site, and one O atom has moved 0.9 Å away from the defect's site. At a charge of −1, with one unpaired electron and 97% of the atoms' spin on one Ce, it has 4 O at 2.11 to 2.24 Å, where Si had 4 O at 1.62 Å, and lies 0.7 Å off the site, and 2 O atoms have moved 0.7 to 0.8 Å away from the defect's site. At a charge of −2, with two unpaired electrons and 88% of the atoms' spin on one Ce and one Zr, it has 4 O at 2.11 to 2.32 Å, where Si had 4 O at 1.62 Å, and lies 0.8 Å off the site, and one O atom has moved 1.0 Å away from the defect's site.", "The defect's own relaxation in DD-RSH-CAM gained 0.17 eV at +2, 0.64 eV at +1, 0.15 eV at 0, 0.17 eV at −1, 0.33 eV at −2, 0.73 eV at −3 and 0.43 eV at −4. With self-interaction taken out, the study in r²SCAN traps a hole 1.22 eV from the valence-band top, at a charge of +1. Methods can differ by half an eV or more on such a carrier, even on one structure.", "At a charge of −1 the defect can capture a hole from the valence-band top, which frees 5.52 eV. The atoms then move, by 2.7 amu^½ Å in mass-weighted distance, and give 1.39 eV to phonons, so the emission peaks at 4.14 eV. Of that relaxation, 0.35 eV is the correction for the cell's size, mostly for the ions' polarisation beyond it. The motion and its forces are only those within the cell. By the forces that set off that motion, the phonons' mean energy is 83 meV, and so the Huang–Rhys factor is 17. That makes the band 0.80 eV wide at half its height in the cold, and 0.83 eV at 300 K. The two states' parabolas cross 3.1 eV up, which is the classical barrier to capture without light. Any error in DD-RSH-CAM's gap passes into these energies. Stiff modes rule the phonons' mean energy, so the Huang–Rhys factor is a lower bound. This isn't the light of a transition within Ce's own d or f shells, which wasn't calculated. This hybrid's light, as it's calculated here, wasn't checked against measurement.", "Where Ce has a partly filled d or f shell, its levels are less sure, since its starting structures and spins come from semilocal functionals, and a hybrid too can misplace such a shell. Spin–orbit coupling is left out, though it is strong in the f shell of Ce. That near the conduction-band bottom, and at so high a charge, (−3/−4) may not lie in the gap at all, given the error of the correction for the cell's size.", "The charges +1 and −2 are stable by 0.06 eV at most, which is within this method's error, so they may not all be stable. In the study in r²SCAN, but for the move of the valence-band top to HSE06's, the last hole at a charge of +2 is bound hardly more deeply, if at all, than one that traps itself in the perfect crystal, which gains 0.32 eV with its self-interaction avoided. So it may belong or pass to the host, and that charge may not be stable. In the study in r²SCAN, the last electron at a charge of −2 is bound hardly more deeply, if at all, than one that traps itself in the perfect crystal, which gains 0.57 eV with its self-interaction avoided. So it may belong or pass to the host, and that charge may not be stable. The study in r²SCAN doesn't count a charge of −3, since a carrier is too loosely held there. By that study one electron traps itself in the perfect crystal, and gains 0.57 eV. So the last electron may belong or pass to the host, and that charge may not be stable.", "The search can miss holes that are trapped on separate anions, and the hybrid was given a further start for them only where its notes say so, on one choice of atoms. So a state with several holes may lie lower than any here, by some tenths of an eV or more, which would move or add levels on the valence band's side.", "At a charge of +2, some of the holes are in a bond between the host's own O atoms. In DD-RSH-CAM the lowest such bond that we found in the perfect crystal, calculated likewise, has its own level (+2/0) 1.01 eV above the valence-band top. To move two of the defect's holes into one far away would cost 2.42 eV at +2."]}, "run_times": ["HSE06 single point, with a search for lower states, in our DFT code, 2 runs (96 atoms): 385 to 712 s each on 8 vCPUs (AMD EPYC, Intel Xeon).", "HSE06 relaxation, with a search for lower states, in our DFT code, 14 runs (96 atoms): 219 to 11,499 s each on 8 vCPUs (AMD EPYC, Intel Xeon).", "HSE06 band edges of the host in our DFT code (12 atoms): 14 s on 16 vCPUs (AMD EPYC).", "HSE06 relaxation of the host's own cell in our DFT code (12 atoms): 37 s on 8 vCPUs (Intel Xeon).", "HSE06 band edges of the host in our DFT code (12 atoms): 145 s on 8 vCPUs (Intel Xeon).", "DD-RSH-CAM single point, with a search for lower states, in our DFT code, 2 runs (96 atoms): 337 to 680 s each on 8 vCPUs (AMD EPYC).", "DD-RSH-CAM relaxation, with a search for lower states, in our DFT code, 14 runs (96 atoms): 500 to 25,906 s each on 8 vCPUs (AMD EPYC, Intel Xeon).", "DD-RSH-CAM band edges of the host in our DFT code (12 atoms): 18 s on 16 vCPUs (AMD EPYC).", "DD-RSH-CAM relaxation of the host's own cell in our DFT code (12 atoms): 68 s on 8 vCPUs (AMD EPYC).", "DD-RSH-CAM band edges of the host in our DFT code (12 atoms): 216 s on 8 vCPUs (Intel Xeon).", "HSE06 single point of a reference in our DFT code, 2 runs (1 to 2 atoms): 11 to 25 s each on 8 vCPUs (AMD EPYC).", "r²SCAN single point, with a search for lower states, in our DFT code, 5 runs (96 atoms): 43 to 396 s each on 8 vCPUs (AMD EPYC, Intel Xeon).", "r²SCAN single point of a reference in our DFT code, 2 runs (1 to 2 atoms): 3 s each on 8 vCPUs (AMD EPYC).", "G₀W₀ of the host in our DFT code (12 atoms): 8 s on 16 vCPUs (AMD EPYC).", "G₀W₀ of a doped supercell in our DFT code (96 atoms): 96 s on 16 vCPUs (AMD EPYC)."]}